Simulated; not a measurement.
{"material": "amorphous Al₁O₀.₆N₀.₆ on monolayer MoS₂", "family": "amorphous insulators on monolayer channels", "design": {"channel": "MoS2", "host": "Al", "guest": "Al", "share": 0.1, "nitrogen": 0.5}, "what": "one periodic stack of amorphous Al₁O₀.₆N₀.₆ and monolayer MoS₂, with two interfaces", "formula": "Al69Mo12H8N43O43S24", "method": "A stack is periodic, with one perfect trigonal prismatic sheet of 12 formula units between the two faces of a film of the insulator. The film was melted and quenched alone by the learned potential PET-MAD, with every mass set to 25 u, and four hydrogens on each face, which extra anions balance (two H₂O in an oxide). Restraints kept it within 21 Å, the anions apart, and each hydrogen on an anion near its face. That potential, with D3's dispersion, laid the sheet on the film and set the stack's height. Then r²SCAN+rVV10 relaxed its atoms for up to about eight steps at Γ, and r²SCAN at one other k-point lined up the sheet and the film's middle by the potentials at their atoms. The insulator's edges are medians over 6 cells of the glass alone, which PET-MAD quenched and r²SCAN relaxed. They are from PBE0 with 1/ε∞ of exact exchange, in one snapshot of PET-MAD's zero-point and 300 K vibrations. The sheet is cut from the 2H crystal, as r²SCAN+rVV10 relaxes that. Its edges are the free sheet's in HSE06, each moved as spin–orbit coupling moves r²SCAN's. The code is our DFT code, but for the crystal, the spin–orbit shifts and the glass's ε∞, which are VASP's.", "check_against_measurements": {"summary": "This method failed its check, against 20 barriers for holes by photoemission on MoS₂ and WS₂ of one or more layers. A change of insulator was 1.31 eV off (root mean square), where 0.5 was allowed and predicting no change gives 1.28. The values were 1.0 eV off, and the worst, one each of TiO₂ and ZnO, 2.5 eV. Three changes of channel on silica were 0.95 eV off, against 0.57. Six conduction edges by internal photoemission were from 0.4 eV too low to 1.4 eV too high. These figures are from before hydrogen was tethered to the anions in the melt. The channel's gap, which the barrier for electrons subtracts, is unchecked, as are the density, the permittivity and the bonds.", "properties": {}}, "caveats": ["The barriers rest on the dipoles of the film's faces, which the potential and the assumed amount of hydrogen set, and the standard errors leave that out. The potential feels no long-range field, and nothing keeps a film unpolarised. So a stack's barriers are for the film's middle, between faces whose own can differ by 2 eV. An insulator that is grown on a sheet may meet it quite differently, and its screening of the sheet's gap isn't included.", "A stack has a gap if r²SCAN gives it over 0.3 eV at its one k-point. The others are averaged in, and the mean is unsound if they are the majority.", "By our own rule, a cell is partly crystallised if its cations' strongest Bragg peak is over half a perfect crystal's. Glassy ones have 0.15 to 0.4 of it, and some lie between.", "The hybrid's gaps of these glasses can miss those of real films by about 2 eV either way. Silica's is 9.9 eV against a measured 8.9 (Afanas'ev and Stesmans, 2000).", "The quick quench leaves defects in some films, such as molecules of water, or silicon with under four anions."], "against_photoemission": "This very pair wasn't compared. In the check's Al₂O₃ on monolayer MoS₂, the insulator's conduction edge over the channel's valence edge is 0.31 eV above one group's measured value, and the barrier for holes is 0.61 eV below one group's measured value. In the check's Al₂O₃ on multilayer MoS₂, the barrier for holes is within 0.1 eV of the median of 2 series of measurements (whose values span 0.0 eV). Nitrogen moves the valence edge, and this design may miss by another amount.", "this_stack": {"electron_barrier_ev": 1.635, "hole_barrier_ev": 0.972, "r2scan_gap_at_one_k_point_ev": 0.575}, "mean_of_all_stacks": {"electron_barrier_ev": 1.846, "hole_barrier_ev": 0.762, "percent_with_a_gap": 87.5}, "partly_crystallised": false, "strongest_bragg_peak_of_the_cations": 0.184, "closest_pair_across_without_hydrogen": {"atoms": "S–Al", "angstrom": 2.47}, "hydrogens_on_no_anion": 0, "oxygens_with_two_or_more_hydrogens": 0, "quench_ps": 14.1, "structure_from_learned_potential": {"lattice_angstrom": [[11.0, 0.0, 0.0], [-5.5, 9.526, 0.0], [0.0, 0.0, 26.559]], "sites_fractional": [["Mo", 0.1415, 0.6323, 0.0528], ["S", 0.8085, 0.2981, 0.9947], ["S", 0.8091, 0.3003, 0.1119], ["Mo", 0.3122, 0.9649, 0.0527], ["S", 0.9734, 0.6302, 0.9937], ["S", 0.9727, 0.6307, 0.1107], ["Mo", 0.1423, 0.1333, 0.0522], ["S", 0.8032, 0.7951, 0.9964], ["S", 0.8087, 0.7976, 0.1123], ["Mo", 0.3078, 0.4652, 0.0536], ["S", 0.9735, 0.1323, 0.9951], ["S", 0.9772, 0.1333, 0.1117], ["Mo", 0.4743, 0.798, 0.0539], ["S", 0.142, 0.4654, 0.9946], ["S", 0.1416, 0.4663, 0.1115], ["Mo", 0.4747, 0.2979, 0.0531], ["S", 0.1449, 0.9631, 0.9944], ["S", 0.1427, 0.9651, 0.1103], ["Mo", 0.6386, 0.6297, 0.0542], ["S", 0.3092, 0.3001, 0.9943], ["S", 0.3077, 0.2976, 0.1115], ["Mo", 0.8082, 0.9652, 0.0541], ["S", 0.4739, 0.6311, 0.9958], ["S", 0.4731, 0.6312, 0.1126], ["Mo", 0.6425, 0.1333, 0.0539], ["S", 0.3105, 0.7983, 0.9944], ["S", 0.3074, 0.7991, 0.1117], ["Mo", 0.8073, 0.4643, 0.0527], ["S", 0.4777, 0.1328, 0.9946], ["S", 0.4747, 0.1319, 0.112], ["Mo", 0.9731, 0.7955, 0.0526], ["S", 0.6402, 0.4655, 0.9947], ["S", 0.641, 0.4635, 0.112], ["Mo", 0.9751, 0.2996, 0.0534], ["S", 0.6427, 0.9671, 0.9963], ["S", 0.6419, 0.9662, 0.1126], ["Al", 0.0592, 0.6753, 0.5453], ["N", 0.6164, 0.0274, 0.7761], ["N", 0.6643, 0.6093, 0.7366], ["Al", 0.9525, 0.2626, 0.7034], ["Al", 0.7671, 0.2393, 0.2685], ["Al", 0.3563, 0.0476, 0.6654], ["Al", 0.7208, 0.5879, 0.672], ["N", 0.3369, 0.9082, 0.4316], ["N", 0.471, 0.9371, 0.3366], ["N", 0.9267, 0.66, 0.672], ["Al", 0.804, 0.0803, 0.7908], ["Al", 0.6261, 0.0057, 0.706], ["Al", 0.1584, 0.4967, 0.4965], ["Al", 0.6205, 0.6172, 0.3809], ["O", 0.7399, 0.6158, 0.5505], ["O", 0.2274, 0.4788, 0.7993], ["O", 0.9652, 0.3785, 0.4959], ["Al", 0.569, 0.3664, 0.4845], ["O", 0.6953, 0.1761, 0.4289], ["O", 0.1755, 0.5637, 0.6504], ["Al", 0.0665, 0.7423, 0.7236], ["N", 0.8093, 0.1042, 0.6792], ["Al", 0.7648, 0.4753, 0.3282], ["O", 0.2444, 0.0382, 0.8653], ["N", 0.4047, 0.7516, 0.2491], ["N", 0.8499, 0.9507, 0.7588], ["Al", 0.2861, 0.8513, 0.3597], ["O", 0.8337, 0.5316, 0.8028], ["N", 0.5326, 0.1028, 0.6916], ["Al", 0.3199, 0.066, 0.4455], ["O", 0.7289, 0.4648, 0.4507], ["O", 0.9251, 0.5475, 0.3816], ["Al", 0.8499, 0.3219, 0.5502], ["Al", 0.4147, 0.8006, 0.5495], ["O", 0.2151, 0.4572, 0.279], ["O", 0.1058, 0.2867, 0.6709], ["Al", 0.0404, 0.8375, 0.6411], ["N", 0.0626, 0.843, 0.7775], ["Al", 0.0806, 0.5303, 0.3779], ["Al", 0.9002, 0.7737, 0.5229], ["O", 0.3672, 0.4725, 0.7101], ["O", 0.8944, 0.3841, 0.6847], ["Al", 0.9978, 0.2304, 0.5002], ["N", 0.1047, 0.6616, 0.2109], ["N", 0.2078, 0.5814, 0.4337], ["N", 0.1882, 0.3489, 0.5072], ["N", 0.4796, 0.2376, 0.4335], ["Al", 0.2604, 0.4499, 0.654], ["O", 0.4801, 0.4155, 0.5268], ["N", 0.9962, 0.1308, 0.4453], ["O", 0.9031, 0.1846, 0.5564], ["Al", 0.3032, 0.7468, 0.6674], ["O", 0.9714, 0.9399, 0.307], ["O", 0.5332, 0.715, 0.5433], ["N", 0.6411, 0.4089, 0.64], ["Al", 0.1955, 0.2037, 0.457], ["Al", 0.5344, 0.1528, 0.7606], ["O", 0.9586, 0.9434, 0.9101], ["Al", 0.0907, 0.2489, 0.3871], ["N", 0.3924, 0.1162, 0.5976], ["N", 0.4673, 0.6509, 0.3557], ["Al", 0.7397, 0.4676, 0.5775], ["Al", 0.3305, 0.6241, 0.3011], ["Al", 0.942, 0.5717, 0.2436], ["Al", 0.2142, 0.0336, 0.5612], ["N", 0.8997, 0.1743, 0.2674], ["N", 0.3726, 0.7282, 0.7281], ["N", 0.2848, 0.3503, 0.4052], ["O", 0.0638, 0.5893, 0.7525], ["Al", 0.0728, 0.308, 0.298], ["Al", 0.9359, 0.7113, 0.8253], ["O", 0.6746, 0.8953, 0.301], ["O", 0.8308, 0.0512, 0.8552], ["Al", 0.817, 0.2092, 0.3775], ["Al", 0.497, 0.6492, 0.7292], ["Al", 0.9893, 0.5343, 0.6456], ["N", 0.2115, 0.8524, 0.6729], ["O", 0.8385, 0.3937, 0.2366], ["Al", 0.3144, 0.16, 0.8139], ["Al", 0.2227, 0.8873, 0.8217], ["Al", 0.1025, 0.9298, 0.9048], ["N", 0.1753, 0.1817, 0.7777], ["Al", 0.7302, 0.7681, 0.7795], ["Al", 0.5103, 0.1192, 0.3162], ["N", 0.9264, 0.5059, 0.5801], ["O", 0.7692, 0.9267, 0.6093], ["Al", 0.6013, 0.7929, 0.6227], ["N", 0.0059, 0.7081, 0.4811], ["O", 0.5574, 0.7376, 0.7899], ["N", 0.9386, 0.2741, 0.7731], ["O", 0.4366, 0.7948, 0.6181], ["O", 0.6258, 0.8352, 0.6908], ["Al", 0.231, 0.6237, 0.7759], ["Al", 0.8738, 0.6278, 0.4294], ["N", 0.6193, 0.7991, 0.8979], ["N", 0.2277, 0.6811, 0.5295], ["Al", 0.6887, 0.2719, 0.6641], ["Al", 0.4751, 0.8436, 0.7872], ["Al", 0.5385, 0.5586, 0.5703], ["Al", 0.6216, 0.7594, 0.4799], ["Al", 0.796, 0.0983, 0.608], ["Al", 0.9428, 0.7797, 0.3324], ["N", 0.516, 0.9797, 0.5234], ["N", 0.0563, 0.842, 0.5717], ["O", 0.8026, 0.7541, 0.8374], ["O", 0.114, 0.1865, 0.3283], ["Al", 0.6547, 0.4553, 0.773], ["Al", 0.8594, 0.0098, 0.3062], ["Al", 0.3594, 0.544, 0.412], ["O", 0.6235, 0.6468, 0.6309], ["O", 0.1346, 0.8667, 0.344], ["N", 0.2648, 0.1303, 0.5033], ["Al", 0.2888, 0.3025, 0.5481], ["O", 0.6585, 0.3174, 0.5328], ["N", 0.7101, 0.2711, 0.336], ["N", 0.4745, 0.3095, 0.7843], ["N", 0.3681, 0.4215, 0.6063], ["Al", 0.8399, 0.9474, 0.4258], ["O", 0.8093, 0.8435, 0.4896], ["Al", 0.0388, 0.9945, 0.7533], ["Al", 0.1722, 0.0526, 0.3383], ["O", 0.8328, 0.0553, 0.3682], ["Al", 0.5486, 0.1304, 0.5634], ["N", 0.0045, 0.3429, 0.3616], ["O", 0.5333, 0.5999, 0.4451], ["Al", 0.1093, 0.3028, 0.8059], ["N", 0.869, 0.6285, 0.2907], ["O", 0.1884, 0.0744, 0.4078], ["N", 0.8211, 0.7523, 0.392], ["O", 0.0746, 0.2527, 0.8696], ["Al", 0.8922, 0.4237, 0.7631], ["Al", 0.2078, 0.743, 0.4626], ["O", 0.7035, 0.3297, 0.7458], ["N", 0.3186, 0.1962, 0.6823], ["N", 0.0129, 0.9706, 0.6784], ["N", 0.6057, 0.4478, 0.3614], ["Al", 0.4157, 0.3001, 0.374], ["Al", 0.8008, 0.8848, 0.881], ["O", 0.0746, 0.7769, 0.8709], ["Al", 0.6531, 0.3144, 0.4045], ["N", 0.3679, 0.1534, 0.3279], ["O", 0.5946, 0.097, 0.2567], ["Al", 0.5517, 0.9972, 0.4539], ["O", 0.156, 0.1463, 0.589], ["N", 0.7117, 0.2038, 0.6023], ["O", 0.2136, 0.6678, 0.3394], ["Al", 0.8316, 0.9494, 0.686], ["Al", 0.5697, 0.8484, 0.3625], ["O", 0.305, 0.7799, 0.8173], ["Al", 0.3393, 0.3067, 0.7375], ["Al", 0.1427, 0.1465, 0.6545], ["O", 0.3595, 0.0357, 0.7859], ["Al", 0.5373, 0.9161, 0.272], ["Al", 0.44, 0.3015, 0.6304], ["N", 0.6323, 0.8888, 0.4322], ["H", 0.1365, 0.5983, 0.1953], ["H", 0.9124, 0.1605, 0.2301], ["H", 0.4016, 0.7097, 0.2149], ["H", 0.191, 0.7411, 0.2275], ["H", 0.926, 0.1309, 0.8678], ["H", 0.554, 0.695, 0.8946], ["H", 0.5692, 0.8442, 0.9143], ["H", 0.0949, 0.3214, 0.8955]]}, "structure_after_r2scan": {"lattice_angstrom": [[11.0, 0.0, 0.0], [-5.5, 9.526, 0.0], [0.0, 0.0, 26.559]], "sites_fractional": [["Mo", 0.1226, 0.5966, 0.0581], ["S", 0.789, 0.2615, 0.9997], ["S", 0.7891, 0.2634, 0.1176], ["Mo", 0.292, 0.9287, 0.0575], ["S", 0.9551, 0.5938, 0.9985], ["S", 0.9541, 0.5952, 0.1161], ["Mo", 0.1228, 0.0967, 0.057], ["S", 0.7869, 0.7609, 0.9998], ["S", 0.7905, 0.7616, 0.1171], ["Mo", 0.2892, 0.4293, 0.0585], ["S", 0.9547, 0.098, 0.9999], ["S", 0.9579, 0.0962, 0.1172], ["Mo", 0.4565, 0.7625, 0.0582], ["S", 0.1221, 0.4288, 0.9996], ["S", 0.1229, 0.4306, 0.1175], ["Mo", 0.4549, 0.2618, 0.0582], ["S", 0.1269, 0.929, 0.9978], ["S", 0.123, 0.9282, 0.1154], ["Mo", 0.6223, 0.5952, 0.0584], ["S", 0.2899, 0.2642, 0.9989], ["S", 0.2878, 0.2612, 0.1168], ["Mo", 0.7903, 0.9292, 0.0586], ["S", 0.4559, 0.5954, 0.9997], ["S", 0.456, 0.5956, 0.1174], ["Mo", 0.623, 0.0964, 0.0591], ["S", 0.2907, 0.7614, 0.9988], ["S", 0.2897, 0.7628, 0.1168], ["Mo", 0.7884, 0.4286, 0.0577], ["S", 0.4587, 0.0969, 0.9994], ["S", 0.4551, 0.0953, 0.1174], ["Mo", 0.955, 0.7608, 0.0571], ["S", 0.6213, 0.4284, 0.9991], ["S", 0.6221, 0.4282, 0.1172], ["Mo", 0.9556, 0.263, 0.0589], ["S", 0.6241, 0.9315, 0.0007], ["S", 0.623, 0.9289, 0.1178], ["Al", 0.0628, 0.6828, 0.544], ["N", 0.6186, 0.0336, 0.7756], ["N", 0.6669, 0.6157, 0.7361], ["Al", 0.9556, 0.2683, 0.7029], ["Al", 0.7738, 0.2518, 0.2656], ["Al", 0.3602, 0.0548, 0.664], ["Al", 0.7237, 0.5952, 0.6711], ["N", 0.3425, 0.9184, 0.4299], ["N", 0.4773, 0.9489, 0.3344], ["N", 0.93, 0.6673, 0.6714], ["Al", 0.8056, 0.0835, 0.7906], ["Al", 0.6294, 0.0127, 0.7051], ["Al", 0.1626, 0.5057, 0.4947], ["Al", 0.6261, 0.6279, 0.3792], ["O", 0.7455, 0.6257, 0.5505], ["O", 0.2277, 0.4835, 0.7996], ["O", 0.9697, 0.388, 0.4951], ["Al", 0.5745, 0.3749, 0.4835], ["O", 0.6997, 0.1865, 0.4258], ["O", 0.1793, 0.5706, 0.6495], ["Al", 0.0706, 0.7491, 0.7227], ["N", 0.8121, 0.1108, 0.6787], ["Al", 0.7718, 0.4878, 0.3274], ["O", 0.2438, 0.0409, 0.866], ["N", 0.4107, 0.7635, 0.2465], ["N", 0.8528, 0.9563, 0.758], ["Al", 0.2922, 0.863, 0.3576], ["O", 0.8361, 0.5353, 0.8019], ["N", 0.5351, 0.1089, 0.691], ["Al", 0.3244, 0.0764, 0.4438], ["O", 0.7343, 0.4758, 0.4502], ["O", 0.93, 0.5582, 0.38], ["Al", 0.854, 0.3297, 0.5491], ["Al", 0.4191, 0.8102, 0.548], ["O", 0.2202, 0.4704, 0.2761], ["O", 0.1099, 0.2938, 0.6711], ["Al", 0.0442, 0.845, 0.6401], ["N", 0.0653, 0.8485, 0.777], ["Al", 0.0863, 0.5416, 0.3758], ["Al", 0.9051, 0.783, 0.5217], ["O", 0.3709, 0.479, 0.7098], ["O", 0.8993, 0.3919, 0.6848], ["Al", 0.0017, 0.2391, 0.4986], ["N", 0.112, 0.6759, 0.2108], ["N", 0.2121, 0.5913, 0.4321], ["N", 0.1923, 0.3577, 0.5059], ["N", 0.485, 0.2476, 0.4324], ["Al", 0.2641, 0.4568, 0.6533], ["O", 0.4861, 0.4227, 0.5268], ["N", 0.001, 0.1418, 0.4431], ["O", 0.9069, 0.1923, 0.5552], ["Al", 0.3071, 0.7537, 0.6664], ["O", 0.9769, 0.951, 0.3045], ["O", 0.5392, 0.7253, 0.543], ["N", 0.6444, 0.4165, 0.6392], ["Al", 0.2005, 0.2148, 0.4552], ["Al", 0.5357, 0.1575, 0.76], ["O", 0.9558, 0.9366, 0.9136], ["Al", 0.0974, 0.2604, 0.3848], ["N", 0.397, 0.1243, 0.5965], ["N", 0.4731, 0.6617, 0.3539], ["Al", 0.7441, 0.4759, 0.5763], ["Al", 0.3368, 0.6364, 0.2991], ["Al", 0.9446, 0.5818, 0.2415], ["Al", 0.2183, 0.0423, 0.5596], ["N", 0.9061, 0.186, 0.265], ["N", 0.3751, 0.733, 0.7275], ["N", 0.2903, 0.3611, 0.4036], ["O", 0.0669, 0.5953, 0.7515], ["Al", 0.0794, 0.3197, 0.2955], ["Al", 0.9385, 0.7146, 0.8243], ["O", 0.6805, 0.9065, 0.2985], ["O", 0.8302, 0.048, 0.8552], ["Al", 0.8228, 0.2208, 0.3748], ["Al", 0.5019, 0.657, 0.728], ["Al", 0.9929, 0.5411, 0.6447], ["N", 0.2149, 0.8591, 0.6723], ["O", 0.8482, 0.4042, 0.2318], ["Al", 0.3167, 0.1656, 0.8147], ["Al", 0.2246, 0.892, 0.8215], ["Al", 0.1021, 0.928, 0.9054], ["N", 0.1781, 0.1869, 0.7778], ["Al", 0.7331, 0.774, 0.7792], ["Al", 0.5174, 0.132, 0.3142], ["N", 0.9306, 0.5134, 0.5794], ["O", 0.7744, 0.935, 0.6094], ["Al", 0.6049, 0.8007, 0.621], ["N", 0.0105, 0.7182, 0.48], ["O", 0.5613, 0.7457, 0.7893], ["N", 0.9398, 0.2782, 0.773], ["O", 0.4409, 0.8042, 0.6172], ["O", 0.6288, 0.8418, 0.69], ["Al", 0.2332, 0.6283, 0.7754], ["Al", 0.8781, 0.6384, 0.4278], ["N", 0.6222, 0.7895, 0.9023], ["N", 0.2324, 0.6907, 0.5279], ["Al", 0.6902, 0.2787, 0.6637], ["Al", 0.477, 0.8492, 0.7855], ["Al", 0.5435, 0.567, 0.5692], ["Al", 0.6272, 0.7701, 0.4782], ["Al", 0.801, 0.1067, 0.6071], ["Al", 0.9484, 0.7914, 0.3301], ["N", 0.5222, 0.9892, 0.5219], ["N", 0.0611, 0.8506, 0.5707], ["O", 0.8056, 0.7575, 0.8368], ["O", 0.1204, 0.1982, 0.326], ["Al", 0.6566, 0.4604, 0.7724], ["Al", 0.8649, 0.0211, 0.3038], ["Al", 0.3644, 0.5545, 0.4102], ["O", 0.6259, 0.6542, 0.6305], ["O", 0.1405, 0.878, 0.3418], ["N", 0.2683, 0.1397, 0.5019], ["Al", 0.2927, 0.3105, 0.5464], ["O", 0.6636, 0.3249, 0.5319], ["N", 0.7177, 0.2842, 0.3331], ["N", 0.4767, 0.3149, 0.7847], ["N", 0.3717, 0.4296, 0.6053], ["Al", 0.8458, 0.959, 0.4234], ["O", 0.8141, 0.8529, 0.4884], ["Al", 0.0415, 0.9999, 0.7525], ["Al", 0.1791, 0.0644, 0.3365], ["O", 0.8376, 0.0664, 0.3659], ["Al", 0.5539, 0.1389, 0.5622], ["N", 0.0107, 0.3544, 0.3589], ["O", 0.538, 0.611, 0.4437], ["Al", 0.111, 0.3071, 0.8056], ["N", 0.8722, 0.6388, 0.2884], ["O", 0.1936, 0.085, 0.4061], ["N", 0.8267, 0.7636, 0.3899], ["O", 0.0736, 0.2544, 0.8694], ["Al", 0.8944, 0.4286, 0.7615], ["Al", 0.2118, 0.7529, 0.4609], ["O", 0.7049, 0.3355, 0.744], ["N", 0.322, 0.2033, 0.6816], ["N", 0.0163, 0.9779, 0.678], ["N", 0.612, 0.4581, 0.3606], ["Al", 0.4215, 0.3106, 0.3725], ["Al", 0.8016, 0.8826, 0.882], ["O", 0.0762, 0.7783, 0.8702], ["Al", 0.6584, 0.3262, 0.403], ["N", 0.3745, 0.1652, 0.3258], ["O", 0.6008, 0.109, 0.2544], ["Al", 0.5569, 0.0079, 0.4518], ["O", 0.162, 0.1552, 0.5885], ["N", 0.7163, 0.2119, 0.6021], ["O", 0.22, 0.6792, 0.3376], ["Al", 0.834, 0.9553, 0.6846], ["Al", 0.5758, 0.8594, 0.3604], ["O", 0.3079, 0.7854, 0.8165], ["Al", 0.3421, 0.3123, 0.7374], ["Al", 0.146, 0.1536, 0.6536], ["O", 0.3622, 0.0419, 0.7868], ["Al", 0.5435, 0.9279, 0.2699], ["Al", 0.4426, 0.3091, 0.6289], ["N", 0.6384, 0.8999, 0.4304], ["H", 0.1537, 0.6134, 0.2039], ["H", 0.9188, 0.1727, 0.2276], ["H", 0.4145, 0.7193, 0.2136], ["H", 0.1931, 0.7637, 0.226], ["H", 0.9242, 0.1285, 0.8681], ["H", 0.5583, 0.6868, 0.8945], ["H", 0.5639, 0.832, 0.9131], ["H", 0.0929, 0.3231, 0.8951]]}, "definitions": "The barrier for holes is the channel's valence edge less the insulator's, and that for electrons is the insulator's conduction edge less the channel's. By our own rule, the glass's valence edge passes over one filled level for every 20 anions, which in oxides usually puts it 0.2 to 0.7 eV under the highest, and with nitrogen can put it further. Its conduction edge passes over up to as many empty levels that are spread over fewer than ten atoms.", "run_times": ["r²SCAN and HSE06 on the channel in our DFT code, 2 runs (3 to 12 atoms): 8 to 30 s each on 16 vCPUs (AMD EPYC, Intel Xeon).", "melt, quench and vibrations of the glass with PET-MAD, 6 runs (132 atoms): 2,852 to 2,933 s each on 4 vCPUs (AMD EPYC).", "r²SCAN relaxation of the glass in our DFT code, 6 runs (132 atoms): 133 to 817 s each on 16 vCPUs (AMD EPYC, Intel Xeon).", "levels of the glass in our DFT code, once with HSE06 and twice with dielectric-dependent PBE0, 6 runs (132 atoms): 118 to 254 s each on 16 vCPUs (AMD EPYC, Intel Xeon).", "melt and quench of the film with PET-MAD, 16 runs (163 atoms): 1,127 to 2,850 s each on 4 vCPUs (AMD EPYC, Intel Xeon).", "relaxation of the sheet on the film with PET-MAD and D3, 16 runs (199 atoms): 356 to 459 s each on 4 vCPUs (Intel Xeon).", "r²SCAN+rVV10 relaxation of the stack in our DFT code, 16 runs (199 atoms): 49 to 370 s each on 16 vCPUs (AMD EPYC, Intel Xeon)."]}